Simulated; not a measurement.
{"formula": "Ca2MnAs2", "space_group": "Cmc2_1", "property": "electric field gradients and quadrupole couplings", "method": {"name": "r²SCAN", "program": "dft", "known_error": "In our tests on 74 crystals, none a known magnet or with a U, 83 quadrupole couplings lay typically 10% from the measured ones, but small ones can be far off, and in four salts with nearly degenerate d orbitals Fe's Mössbauer splittings were mostly 1.6 to 3 times too large."}, "notes": ["The gradients are for atoms at rest. Vzz is the tensor's principal value of largest size. A coupling is the size of eQVzz/h, for the isotope's tabulated quadrupole moment Q (Stone, IAEA, INDC(NDS)-0833, 2021). A site's number counts its element's sites in the structure's order.", "The gradients are those of the magnetic state, whose order, uneven filling of the orbitals or slight distortion can give a site a gradient or an asymmetry that the structure's symmetry forbids. Where it makes a site's atoms differ, the largest is given. An NQR line leaves out the hyperfine field of that order, which would split it.", "The remaining notes are on the crystal's structure and ground state.", "r²SCAN can choose the wrong magnetic order, or give one to a crystal that really has none."], "caution": "Some of these results are doubtful; see the notes after them.", "values": {"sites": {"Ca1": {"Vzz_1e21_V_per_m2": 1.58, "asymmetry": 0.21, "isotope": "43Ca", "quadrupole_coupling_size_MHz": 1.56, "highest_NQR_line_MHz": 0.332}, "Ca2": {"Vzz_1e21_V_per_m2": 2.27, "asymmetry": 0.36, "isotope": "43Ca", "quadrupole_coupling_size_MHz": 2.24, "highest_NQR_line_MHz": 0.474}, "Mn": {"Vzz_1e21_V_per_m2": 2.19, "asymmetry": 0.97, "isotope": "55Mn", "quadrupole_coupling_size_MHz": 17.5, "highest_NQR_line_MHz": 4.64}, "As1": {"Vzz_1e21_V_per_m2": -3.07, "asymmetry": 0.43, "Vzz_axis": "at 78° to its shortest bond (to Mn)", "isotope": "75As", "quadrupole_coupling_size_MHz": 23.1, "highest_NQR_line_MHz": 11.9}, "As2": {"Vzz_1e21_V_per_m2": 4.73, "asymmetry": 0.58, "Vzz_axis": "at 41° to its shortest bond (to Mn)", "isotope": "75As", "quadrupole_coupling_size_MHz": 35.6, "highest_NQR_line_MHz": 18.8}}}, "structure": {"cell": {"a": 4.225, "b": 15.911, "c": 7.267}, "sites": [["Ca", "4a", 0, 0.0343, 0], ["Ca", "4a", 0, 0.2038, 0.3388], ["Mn", "4a", 0, 0.4058, 0.1506], ["As", "4a", 0, 0.1717, 0.7393], ["As", "4a", 0, 0.4387, 0.7953]], "relaxed_in": "r²SCAN", "starting_structure": "a calculated one from the Alexandria database"}, "ground_state": {"method": "r²SCAN", "program": "dft", "energy_above_hull_meV_per_atom": 0, "magnetic_order": "antiferromagnetic"}, "notes_on_the_results": {"notes": ["By Löwdin's projections, As1's p orbital along the axis of Vzz holds 1.49 electrons, and the two across it 1.45 each on average; As2's p orbital along the axis of Vzz holds 1.42 electrons, and the two across it 1.47 each on average. These counts move charge from anions to cations, so they compare only between sites with like neighbours, and to about 0.03 electron. In our tests an imbalance of under 0.2 electron followed the gradient poorly.", "Where the asymmetry is near 1, Vzz's sign and axis say little.", "The remaining notes are on the crystal's structure and ground state.", "Without a U, the gap in r²SCAN of a compound with moments on an open d shell can be several times too narrow."]}, "run_times": {"this_property": ["r²SCAN single point with electric field gradients (20 atoms, 90 k-points, spin-polarised): 67 s on 16 vCPUs (AMD EPYC).", "r²SCAN single point (20 atoms, 90 k-points, spin-polarised): 1.8 min on 16 vCPUs (AMD EPYC).", "Together these used 47 vCPU-minutes."]}}